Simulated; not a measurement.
{"formula": "Rb4CdNp3O12", "space_group": "Im-3m", "property": "Mössbauer parameters", "of": {"nucleus": "237Np"}, "method": {"name": "r²SCAN", "program": "dft", "known_error": "In our tests its isomer shifts missed 6 measured ones by 6 mm/s on average, of a range of 92."}, "notes": ["The parameters are for atoms at rest. They are calculated with harder PAW data than usual. Velocities are for the γ ray of 59.54 keV. They are calculated without the U, on the structure and in the magnetic order that r²SCAN+U gave. The coupling is eQVzz, for the ground level's tabulated quadrupole moment Q of +3886 mb (Stone, IAEA, INDC(NDS)-0833, 2021).", "The isomer shift is against NpAl₂, from the density at the nucleus by a straight line that is fitted to the measured shifts of 6 sites. So few sites, of which only one is in a metal, make the known error itself unsure. The one of Np(VI) was missed by 16 mm/s when it was left out of the fit. We haven't compared this nucleus's calculated couplings with measured ones.", "Spin–orbit coupling is left out, which can move the gradients at and beside Np. In our tests it moved some heavy elements' by next to nothing, and Bi's in Bi₂Se₃ by over half.", "The gradients are those of the magnetic state, whose order, uneven filling of the orbitals or slight distortion can give a site a gradient or an asymmetry that the structure's symmetry forbids.", "The line was fitted to shifts from −57 to +35 mm/s, so one outside that range may be further off.", "The remaining notes are on the crystal's structure and ground state.", "The ground state's moments on neptunium are the spins alone, without the orbital moments that spin–orbit coupling brings. The real moments on neptunium, and their order, may be quite different, or they may vanish.", "With spin–orbit coupling a gap in r²SCAN+U is usually too narrow, so it needn't be nearer the real one than the gap without.", "r²SCAN+U can choose the wrong magnetic order, or give one to a crystal that really has none."], "caution": "The crystal's structure or ground state is in some doubt; see the notes after the results.", "values": {"sites": {"Np": {"isomer_shift_mm_per_s": -59, "quadrupole_coupling_mm_per_s": null}}}, "structure": {"cell": {"a": 8.585}, "sites": [["Rb", "8c", 0.25, 0.25, 0.25], ["Cd", "2a", 0, 0, 0], ["Np", "6b", 0, 0.5, 0.5], ["O", "12d", 0.25, 0, 0.5], ["O", "12e", 0.2744, 0, 0]], "relaxed_in": "r²SCAN+U (U = 1 eV on Np)", "starting_structure": "a calculated one from the Alexandria database"}, "ground_state": {"method": "r²SCAN+U", "program": "dft", "energy_above_hull_meV_per_atom": 0, "magnetic_order": "antiferromagnetic"}, "notes_on_the_results": {"notes": ["At Np the calculation gives a quadrupole coupling eQVzz of +69.59 mm/s, from Vzz = +35.6 along ⟨100⟩ (towards a neighbouring O) and η = 0, with Vzz in 10²¹ V/m².", "No quadrupole coupling is given as a value, since the f shell may be partly filled, and this calculation can't be relied on for which of its orbitals are filled.", "No hyperfine field is given, since at Np it usually comes mostly from the 5f electrons' orbital moment, which needs spin–orbit coupling.", "The remaining notes are on the crystal's structure and ground state.", "The electrons with a U may settle in several states, and this is the lowest that a search found in this cell.", "The ground state's band edges weren't searched for again with spin–orbit coupling, so its gap with that may be too wide."]}, "run_times": {"this_property": ["r²SCAN single point (40 atoms, 3×3×3 k-mesh, spin-polarised): 61 s on 4 vCPUs (Intel Xeon).", "r²SCAN single point (40 atoms, 54 k-points, spin-polarised): 25 s on 16 vCPUs (AMD EPYC).", "r²SCAN single point with electric field gradients (40 atoms, 54 k-points, spin-polarised, 800 eV cutoff): 56 s on 16 vCPUs (AMD EPYC).", "Together these used 26 vCPU-minutes."]}}